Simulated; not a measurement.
{"formula": "FeS", "space_group": "P4/nmm", "property": "refractive index and optical absorption", "method": {"name": "r²SCAN+rVV10 by independent particles, moved to HSE06's gap, without excitons, local fields, phonons or spin–orbit coupling", "program": "The DFT code for HSE06 without symmetry, with its own PAW data, and the DFT code for the rest", "known_error": "We have no test on magnets, and in our tests on 54 other crystals with direct gaps over 1.2 eV, it missed the refractive index measured below the gap by 3% on average."}, "notes": ["HSE06 can open a false gap in a magnetic chalcogenide, pnictide or intermetallic compound of V, Cr, Fe, Co or Ni that is really a metal, or make a real gap far too wide: in one of our tests three times the measured one.", "The onsets share the error of HSE06's gap. In our tests on 44 magnetic insulators of 3d metals, HSE06 missed the measured gap, mostly an edge of absorption, by 0.7 eV on average, and was usually too wide.", "The remaining notes are on the crystal's structure and ground state.", "In square sheets of Fe in tetrahedra, r²SCAN gives moments that are too large, and often a gap. Real crystals with such sheets are mostly metals, with smaller moments or, as in FeSe and LiFeAs, no magnetic order.", "r²SCAN+rVV10 can choose the wrong magnetic order, or give one to a crystal that really has none."], "caution": "Some of these results are doubtful; see the notes after them.", "structure": {"origin_choice": 2, "cell": {"a": 3.824, "c": 5.024}, "sites": [["Fe", "2a", 0.75, 0.25, 0], ["S", "2c", 0.25, 0.25, 0.2506]], "relaxed_in": "r²SCAN+rVV10", "starting_structure": "a measured one from the Crystallography Open Database"}, "values": {"refractive_index_at_long_wavelengths": 2.82, "electronic_permittivity": 8.12, "refractive_index_at_589_nm": 3.23, "refractive_index_at_589_nm_by_polarisation": {"across c": 3.65, "along c": 2.41}, "birefringence_at_long_wavelengths": 0.933, "birefringence_at_589_nm": 1.495, "abbe_number": null, "onset_of_direct_absorption_at_1_per_μm_eV": 2.24, "onset_above_band_gap_eV": 0.22, "onset_of_direct_absorption_at_10_per_μm_eV": 2.85, "direct_absorption_at_589_nm_per_μm": 0, "efficiency_of_an_ideal_solar_cell_0.5_μm_thick_by_direct_absorption_percent": 15.6}, "ground_state": {"method": "r²SCAN+rVV10", "program": "dft", "energy_above_hull_meV_per_atom": 0, "magnetic_order": "antiferromagnetic"}, "notes_on_the_results": {"notes": ["Every transition is moved up by 1.55 eV, which makes the least direct gap 2.24 eV, as in HSE06. The band gap in HSE06 is 2.02 eV, and without phonons nothing is absorbed between the two. The spectrum's run in the DFT code moved the transitions up by 1.23 eV, and our own script moved them from there to HSE06's direct gap, keeping their dipoles and finding the change in ε₁ by the Kramers–Kronig relation.", "Those HSE06 gaps are of the lowest state from five starts without symmetry, on the same structure, which wasn't relaxed in that state. The spectrum's shape is still that of r²SCAN+rVV10's own state, whose orbitals may be filled another way, so it's less sure than usual, above all near the edge.", "The transition across r²SCAN+rVV10's least direct gap is weak: its Kane energy 2|p|²/m is 0.12 eV, as a mean over polarisations (0.18 across c and 0.00 along c). The first transition at that point whose mean Kane energy is 1 eV or more lies 1.70 eV higher.", "Some polarisation reaches 1 per μm at 2.24 eV, and at 2.69 eV all of them do, a spread of 0.45 eV. By axis, it is first reached at 2.24 eV across c and 2.69 eV along c.", "Up to 9 eV, the mean ε₂, smoothed, has 5 peaks, of which the lowest in energy and the most prominent are 1.7 at 2.4 eV, 16 at 3.4 eV, 15 at 4.0 eV and 5.7 at 8.1 eV.", "The mean index rises by 0.2456 from 656 to 486 nm, for an Abbe number of 9.1, which doesn't count, since the crystal absorbs at or near those wavelengths.", "The mean indices, the absorption, its onsets and the efficiency are from n and k averaged over the three principal polarisations, whose permittivities are the eigenvalues of the complex tensor. The electronic permittivity is the mean of those eigenvalues in the static limit, and so needn't be the mean index squared. At 589 nm the three polarisations have indices of 2.41, 3.37 and 3.91. The calculated state has less symmetry than the space group, so the principal polarisations aren't those that the space group singles out, and this spectrum is that of one domain. A figure across c is from ε averaged over that plane.", "Sunlight (AM1.5G) offers 14.2 mA/cm² above the band gap of 2.02 eV, of which a film 500 nm thick on a mirror, with no reflection at its front, absorbs 9.9. With only the radiative loss of a perfect absorber with that gap, a film's efficiency would be 15.6%. That is as uncertain as the absorption near the edge.", "The shift exceeds the gap that it corrects, so the strength of the absorption near the edge is uncertain. Where that absorption is strong, the index is uncertain too, even at long wavelengths. In a magnet one shift for all transitions is crude, and those within an ion's own shell, which colour many such crystals, are missing. Its magnetic order, with its orbitals, has less symmetry than the given structure, and so adds to any difference between polarisations. Domains, or warmth, would average that part out. Local fields would lower the index and the absorption most for light polarised perpendicular to its layers. In our tests on four layered semiconductors, that index less the one within the layers was 0.2 to 0.6 too high, so a large birefringence may be half the real one, and a small one many times too small or of the wrong sign.", "The order of its spins splits polarisations that the given structure makes alike, so the spread of the onsets is unsure, and the birefringence may owe something to that order.", "The remaining notes are on the crystal's structure and ground state.", "Its volume ends 8% larger than in the measured structure from which it began, which is beyond the usual error.", "Only estimates put some other structures of this formula higher, so one may still be lower. They rest partly on stored DFT results in the DFT code's r²SCAN, shifted by a fit to the scale of the DFT code's r²SCAN+rVV10, and partly on a structure that a learned potential relaxed, and DFT didn't.", "In its magnetic order, a distortion strains the crystal by up to 2.0%, which is averaged out in the structure that is given."]}, "run_times": {"this_property": ["HSE06 single point with band energies (8 atoms, 48 k-points, bands at 7 k-points, spin-polarised): 2.3 min on 16 vCPUs (AMD EPYC).", "HSE06 single point with band energies (8 atoms, 48 k-points, spin-polarised, from the usual start, bands at 7 k-points): 1.9 min on 16 vCPUs (Intel Xeon).", "HSE06 search for a lower state (8 atoms, 48 k-points, spin-polarised, without symmetry, with all 5 starts and their SCFs on moved atoms, bands at 11 k-points): 12 min on 16 vCPUs (Intel Xeon).", "r²SCAN+rVV10 single point with independent-particle optics, 2 runs (8 atoms, 245 k-points, spin-polarised): 85 s (1 k-point for the optics, 32 empty bands) and 9.1 min (50 empty bands) on 4 vCPUs.", "Together these used 5.0 vCPU-hours.", "Of these, the runs added for an absorption spectrum used 42 vCPU-minutes."]}}